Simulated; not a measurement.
{"formula": "La2Pd2Ag", "space_group": "P4/mbm", "property": "optical response and colour of a metal", "method": {"name": "r²SCAN", "program": "dft", "known_error": "In our tests on 21 metals, its reflectance near 633 nm missed the measured one by 4 percentage points in the median, but by 19 to 28 in copper, TiN and AuAl₂, and in an earlier test by 38 in VN."}, "notes": ["The spectrum is that of independent particles, without local fields or spin–orbit coupling. The free electrons' damping isn't calculated, but taken as 0.1 eV. The transitions between bands are smeared by 0.1 eV, and their lifetimes, which would smooth peaks and dips, are left out.", "A reflectance is a flat surface's at normal incidence, and the colour is that of its mirror reflection in daylight. They and ε are means over polarisations. The film is free-standing and has that mean ε, and the sunlight is AM1.5G. The sphere is far smaller than the wavelength, and a value for a range is a mean over photon energy.", "r²SCAN puts the filled d bands of Ag too high, so any transitions from them begin too low, in a true metal by some tenths of an eV. r²SCAN misplaces the f levels of La, so the transitions from or to them are unreliable.", "The lowest plasmon is taken as the first energy at which ε₁ rises through zero with an ε₂ under 2, or under 5 if that zero is sharp. The strongest peak of energy loss can lie far higher. Over 8 eV ε₁ often grazes zero, so the plasmon can be many eV wide, and another zero could have counted. Its energy hasn't been tested against measurement."], "values": {"unscreened_plasma_energy_of_free_electrons_eV": 3.43, "least_unscreened_plasma_energy_over_polarisations_eV": 3.33, "polarisation_of_plasmon_and_onset": "none, as they are those of the mean ε", "lowest_plasmon_eV": 10.75, "interband_onset_eV": null, "reflectance_percent": {"450 nm": 40, "550 nm": 49, "633 nm": 55, "650 nm": 56}, "permittivity_at_633_nm": {"ε1": -3.5, "ε2": 14}, "interband_ε2": {"0.5 eV": 57, "0.75 eV": 58, "1 eV": 37, "1.25 eV": 21, "1.5 eV": 17, "2 eV": 13, "3 eV": 9.7, "5 eV": 7.1}, "plasmonic_quality_−ε1/ε2_at_633_nm": 0.24, "colour_CIELAB": {"L*": 76, "a*": 2, "b*": 10, "C*": 10}, "sunlight_absorbed_by_an_opaque_piece_percent": 43, "daylight_through_a_10_nm_film_percent": 36, "width_of_hyperbolic_range_eV": 0.0, "absorption_of_a_small_sphere_in_water_um2_per_um3": {"400 to 700 nm": 22, "700 to 1350 nm": 6.2}, "mean_interband_ε2_from_800_to_2500_nm": 37}, "structure": {"cell": {"a": 7.849, "c": 3.931}, "sites": [["La", "4g", 0.1749, 0.6749, 0], ["Pd", "4h", 0.3714, 0.8714, 0.5], ["Ag", "2b", 0, 0, 0.5]], "relaxed_in": "r²SCAN", "starting_structure": "a calculated one from the Alexandria database"}, "ground_state": {"method": "r²SCAN", "program": "dft", "energy_above_hull_meV_per_atom": 10, "magnetic_order": "none"}, "notes_on_the_results": {"notes": ["The free electrons' plasma energy is 3.43 eV (3.3 across c and 3.6 along c). The mean ε₁ first rises through zero at 2.56 eV, but with an ε₂ of 9.6 that is too damped to count as a plasmon. The lowest zero that is sharp, or has little loss, is the plasmon at 10.75 eV.", "The mean ε₂ of the transitions between bands is already over 1 at 0.3 eV, the lowest energy that is looked at, so no onset is given. A clear window, in which it stays under 1 just above the plasmon, is looked for only where the plasmon lies under 5 eV.", "At 633 nm, by axis, ε is −5.6 + 12i across c and 0.62 + 19i along c. Depending on the polarisation, it reflects 57% across c and 52% along c, a contrast of 4 points by the unrounded values.", "The absorption of a small sphere of it in water has no strong, clear peak between 0.5 and 5 eV, but rises to 65 μm² per μm³ by 5 eV. The sphere's plasmon needs ε₁ near −3.5 and a small ε₂.", "From 0.97 eV to 2.29 eV, ε₁ is negative for one polarisation and positive for another, and that is the widest of several such stretches. But to count as hyperbolic it has to be larger in size than ε₂ in both, and no such range is 0.05 eV wide. Within that stretch it comes nearest at 1.72 eV, where ε is −6.6 + 14i across c and 5.1 + 18i along c."]}, "run_times": {"this_property": ["r²SCAN single point with independent-particle optics (10 atoms, 252 k-points, 63-point k-mesh for the optics, 216 bands, k·p interpolation between the k-points): 2.3 min on 4 vCPUs (AMD EPYC)."]}}